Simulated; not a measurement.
{"material": "amorphous SiO₂/largely crystalline HfO₂ with an oxide layer of 75% Eu and 25% Ga", "family": "dipole layers between amorphous silica and largely crystalline hafnia", "design": {"dopant": "Ga", "codopant": "Eu", "share": 75}, "added_cations_1e14_per_cm2": {"Eu": 5.44, "Ga": 1.81}, "method": "Learned potentials made this structure. NEP89 quenched the two films, and PET-MAD relaxed them, and then, with every mass set to 25 u, melted the middle of the stack at 5000 K, held it at 3200 K for 4.5 ps, cooled it to 1400 K in 9 ps and then to 100 K, and relaxed it. r²SCAN in VASP at 420 eV (PAW, Γ point, dipole correction) then relaxed it for up to 12 steps, towards 0.12 eV/Å. Atoms tagged 0 stayed where the potentials put them, and those tagged 2 moved as one body. A threshold shift is the vacuum step of a blank, which is the same stack with a layer of HfO₂, less this stack's. The learned potential is poor for open 4f shells, so it melted Y in place of Eu, and only the DFT relaxation tells the two apart. There Eu is trivalent, with its 4f electrons held in the core, so their levels are left out of the gap. Our DFT code has no PAW file of Eu, Gd or Yb with 4f in the core, so VASP calculated these cells. The undoped ones are our DFT code's.", "check_against_measurements": "This method missed its check: for six elements, differences between mean shifts were 0.32 V off, where 0.25 was allowed and predicting no change gives 0.44. That supports a large change's direction, and not its size. The other quantities are unchecked. No measured shift was compared for Eu. No measured shift was compared for Ga.", "limits": "There is no silicon channel, gate metal or fixed charge, and the layer was put at the interface by hand. The potentials have no explicit long-range electrostatics. PET-MAD's energies favour large dipoles more than r²SCAN's do, so it probably exaggerates differences between layers. The slab's free faces can set its gap. The melt's height is fixed by an assumed volume for each oxide, which the added thickness mostly repeats.", "note": "This is one small glass. Its step scatters from glass to glass by 0.6 to 1.2 V, depending on the layer, so only the mean of many is a prediction. A state's shares are of its weight inside VASP's PAW spheres, and another division would give other shares.", "zero_of_the_shifts": "The blank only adds HfO₂ to HfO₂, which should shift nothing, yet its vacuum step lies 0.26 ± 0.05 V from that of the stack with no layer, for an unknown cause. So the zero of these shifts is unsure by about that much, and those from the blank were mostly more negative than the measured ones.", "threshold_shift_of_all_cells_V": {"mean": -0.338, "standard_error": 0.074, "cells": 128, "mean_from_the_stack_with_no_layer": -0.073}, "r2SCAN": {"vacuum_step_hafnia_less_silica_eV": -0.527, "slab_gap_eV": 3.778, "highest_filled_state_shares": {"O": 0.95, "Si": 0.0, "Hf": 0.05, "Eu": 0.0, "Ga": 0.0}, "lowest_empty_state_shares": {"O": 0.36, "Si": 0.01, "Hf": 0.23, "Eu": 0.06, "Ga": 0.33}, "threshold_shift_V": -1.133, "largest_force_left_eV_per_angstrom": 0.099, "dopants": {"Eu": {"effective_coordination_number": 4.99, "oxygen_bond_angstrom": 2.291, "share_of_its_oxygens_on_Si": 0.22, "share_of_its_oxygens_on_Hf": 0.74}, "Ga": {"effective_coordination_number": 3.47, "oxygen_bond_angstrom": 1.827, "share_of_its_oxygens_on_Si": 0.0, "share_of_its_oxygens_on_Hf": 0.83}}, "Si_O_Si_bridges": 46, "oxygens_on_one_Si": 4, "O_O_bonds": 0}, "structure_from_the_learned_potentials": {"cell_angstrom": [10.5, 10.5, 29.0], "elements": "O O O O O O Si O O O O Si O Si O O O O O O Si Si O O O Si O O Si Si O O Si O O O Si Si O O O Si O Si O Si O O O O O Si Si Si O O Si Si O Si O Si O Si O O O Si O O O Si O Hf Hf O O Hf O Hf Hf O O Hf O O Hf O O O O O Hf Hf Hf O O O O O O Hf O Hf O O O Hf O Hf O Hf Hf Hf O O Hf O O O O O O Hf O O O O O O O O Hf O O O Hf Hf O O Hf Hf O O Eu Eu O O O O Ga O O Eu Eu Ga O Eu O O O O Eu O", "tags": "01110010100100101010101110010100001011001011010001100111001001001101110112221122112222222111111122212222122211122111112121111222112112212122211111111111111111111111", "positions_angstrom": [[5.513, 0.102, 5.458], [9.44, 0.669, 9.645], [0.138, 6.274, 12.081], [6.243, 7.537, 10.432], [1.048, 9.253, 6.221], [4.401, 6.578, 8.346], [4.376, 3.534, 9.607], [0.268, 1.223, 5.416], [3.593, 1.466, 14.866], [9.171, 1.807, 7.403], [7.974, 6.078, 5.288], [3.68, 1.486, 13.278], [6.774, 4.021, 6.267], [9.333, 6.546, 8.03], [7.636, 1.339, 11.676], [2.059, 8.61, 8.535], [8.305, 9.282, 11.169], [5.366, 3.629, 8.348], [9.45, 6.252, 9.656], [2.837, 3.448, 8.908], [5.072, 7.768, 9.319], [8.251, 4.642, 6.067], [4.186, 4.677, 10.758], [8.13, 6.698, 11.808], [3.423, 2.994, 12.688], [6.03, 10.327, 8.472], [4.247, 4.987, 6.304], [6.204, 0.1, 10.056], [10.263, 1.562, 8.555], [2.366, 8.461, 10.086], [8.074, 7.434, 7.475], [4.642, 2.486, 6.049], [9.298, 1.867, 5.783], [9.106, 3.44, 5.345], [10.186, 0.618, 12.048], [2.879, 0.58, 5.957], [5.982, 1.222, 11.23], [1.597, 5.836, 11.581], [4.71, 0.629, 7.931], [7.489, 8.835, 5.362], [5.099, 0.923, 12.564], [4.408, 0.924, 6.341], [2.038, 6.96, 10.542], [1.316, 0.5, 11.62], [7.22, 0.104, 7.418], [3.953, 4.508, 12.395], [5.75, 8.758, 8.235], [9.016, 5.047, 7.456], [2.831, 7.26, 6.401], [1.666, 1.745, 10.641], [1.507, 9.569, 10.89], [1.318, 0.357, 6.337], [1.547, 7.996, 7.127], [1.552, 3.176, 9.874], [2.706, 5.582, 12.749], [1.354, 4.395, 10.887], [7.268, 7.373, 6.042], [4.265, 6.544, 6.724], [6.738, 8.254, 13.09], [5.257, 3.793, 6.736], [1.049, 0.831, 7.874], [7.268, 8.071, 11.596], [5.643, 7.14, 6.082], [7.098, 10.354, 5.806], [5.17, 2.39, 10.479], [3.97, 8.581, 10.207], [0.276, 7.023, 7.41], [8.853, 0.303, 11.1], [5.236, 4.907, 13.189], [0.181, 3.035, 9.056], [8.124, 0.929, 5.144], [9.328, 5.77, 11.235], [0.28, 1.726, 14.487], [0.51, 1.907, 23.425], [0.511, 7.162, 23.423], [5.763, 3.06, 23.846], [5.737, 9.143, 20.16], [5.269, 7.142, 16.979], [9.264, 8.311, 23.848], [9.261, 9.746, 22.319], [10.308, 0.549, 16.085], [8.218, 5.196, 17.404], [2.256, 8.309, 23.849], [7.51, 7.163, 23.428], [7.51, 0.657, 21.838], [4.01, 0.657, 21.836], [2.261, 4.496, 22.326], [5.761, 8.311, 23.856], [9.261, 5.869, 23.796], [8.426, 0.098, 15.203], [5.766, 4.752, 20.203], [7.341, 3.299, 18.838], [8.289, 1.716, 19.386], [1.742, 8.531, 16.979], [7.639, 5.348, 19.422], [8.945, 7.051, 19.645], [7.514, 3.384, 22.032], [4.011, 5.908, 21.841], [0.514, 5.9, 21.844], [1.343, 2.104, 16.832], [0.512, 3.374, 22.034], [4.01, 7.159, 23.428], [5.758, 0.619, 23.793], [2.26, 9.744, 22.318], [6.322, 6.469, 15.507], [0.51, 8.624, 22.025], [2.263, 5.867, 23.798], [5.762, 4.5, 22.322], [2.092, 4.855, 20.108], [4.045, 4.881, 19.259], [0.802, 10.302, 17.785], [5.76, 9.748, 22.324], [9.264, 4.498, 22.325], [7.658, 8.669, 19.214], [3.47, 9.589, 17.804], [9.4, 4.576, 20.191], [0.498, 10.227, 19.689], [9.163, 9.75, 20.201], [2.259, 3.056, 23.854], [0.406, 5.123, 18.007], [4.011, 3.382, 22.037], [6.579, 7.046, 18.608], [3.365, 3.044, 18.554], [3.918, 8.755, 19.612], [10.374, 4.181, 14.957], [9.26, 0.617, 23.792], [4.012, 8.631, 22.039], [0.51, 0.65, 21.84], [2.77, 4.216, 15.358], [3.414, 7.386, 16.072], [7.51, 5.91, 21.844], [3.833, 6.941, 18.873], [7.14, 0.273, 16.853], [9.261, 3.059, 23.851], [5.759, 5.869, 23.796], [5.785, 1.739, 16.719], [7.511, 1.913, 23.421], [0.302, 6.214, 19.708], [7.51, 8.631, 22.037], [2.259, 0.614, 23.79], [4.01, 1.909, 23.422], [9.798, 5.587, 16.196], [10.331, 1.66, 19.565], [1.023, 7.926, 18.846], [3.62, 1.37, 17.022], [6.618, 3.813, 16.653], [8.81, 1.474, 17.39], [7.606, 3.714, 14.656], [2.415, 0.568, 12.779], [7.053, 0.274, 18.877], [2.498, 5.944, 15.468], [8.383, 9.017, 17.404], [6.0, 9.077, 16.428], [9.112, 2.804, 13.489], [7.717, 8.406, 15.106], [1.361, 3.065, 15.246], [8.871, 6.649, 14.826], [7.147, 5.617, 13.638], [0.831, 9.457, 15.502], [0.966, 6.778, 16.038], [4.976, 5.077, 17.448], [2.357, 9.836, 20.276], [1.156, 3.228, 18.804], [8.909, 4.332, 11.866]]}, "structure_after_r2SCAN": {"cell_angstrom": [10.5, 10.5, 29.0], "elements": "O O O O O O Si O O O O Si O Si O O O O O O Si Si O O O Si O O Si Si O O Si O O O Si Si O O O Si O Si O Si O O O O O Si Si Si O O Si Si O Si O Si O Si O O O Si O O O Si O Hf Hf O O Hf O Hf Hf O O Hf O O Hf O O O O O Hf Hf Hf O O O O O O Hf O Hf O O O Hf O Hf O Hf Hf Hf O O Hf O O O O O O Hf O O O O O O O O Hf O O O Hf Hf O O Hf Hf O O Eu Eu O O O O Ga O O Eu Eu Ga O Eu O O O O Eu O", "tags": "01110010100100101010101110010100001011001011010001100111001001001101110112221122112222222111111122212222122211122111112121111222112112212122211111111111111111111111", "positions_angstrom": [[5.513, 0.102, 5.458], [9.468, 0.681, 9.636], [0.17, 6.249, 12.045], [6.294, 7.51, 10.378], [1.048, 9.253, 6.221], [4.401, 6.578, 8.346], [4.383, 3.539, 9.609], [0.268, 1.223, 5.416], [3.707, 1.55, 14.836], [9.171, 1.807, 7.403], [7.974, 6.078, 5.288], [3.741, 1.531, 13.254], [6.774, 4.021, 6.267], [9.333, 6.546, 8.03], [7.679, 1.331, 11.638], [2.059, 8.61, 8.535], [8.373, 9.295, 11.021], [5.366, 3.629, 8.348], [9.465, 6.274, 9.634], [2.837, 3.448, 8.908], [5.087, 7.75, 9.315], [8.251, 4.642, 6.067], [4.236, 4.699, 10.736], [8.21, 6.804, 11.77], [3.471, 3.042, 12.66], [6.03, 10.327, 8.472], [4.247, 4.987, 6.304], [6.202, 0.095, 10.052], [10.263, 1.562, 8.555], [2.376, 8.411, 10.083], [8.074, 7.434, 7.475], [4.642, 2.486, 6.049], [9.298, 1.867, 5.783], [9.106, 3.44, 5.345], [10.238, 0.566, 12.049], [2.879, 0.58, 5.957], [6.021, 1.234, 11.215], [1.621, 5.804, 11.541], [4.71, 0.629, 7.931], [7.489, 8.835, 5.362], [5.162, 0.966, 12.563], [4.408, 0.924, 6.341], [2.027, 6.891, 10.444], [1.375, 0.458, 11.632], [7.22, 0.104, 7.418], [4.011, 4.562, 12.382], [5.75, 8.758, 8.235], [9.016, 5.047, 7.456], [2.831, 7.26, 6.401], [1.688, 1.682, 10.608], [1.549, 9.505, 10.933], [1.318, 0.357, 6.337], [1.547, 7.996, 7.127], [1.569, 3.133, 9.885], [2.76, 5.634, 12.683], [1.391, 4.326, 10.929], [7.268, 7.373, 6.042], [4.265, 6.544, 6.724], [6.792, 8.457, 12.963], [5.257, 3.793, 6.736], [1.049, 0.831, 7.874], [7.313, 8.134, 11.498], [5.643, 7.14, 6.082], [7.098, 10.354, 5.806], [5.194, 2.39, 10.462], [3.981, 8.527, 10.224], [0.276, 7.023, 7.41], [8.907, 0.31, 11.087], [5.296, 4.993, 13.157], [0.193, 3.027, 9.066], [8.124, 0.929, 5.144], [9.34, 5.791, 11.206], [0.572, 2.012, 14.346], [0.915, 2.363, 23.188], [0.915, 7.618, 23.186], [6.168, 3.516, 23.61], [6.137, 9.518, 19.97], [5.545, 7.595, 16.859], [9.669, 8.768, 23.611], [9.666, 10.203, 22.082], [10.617, 0.951, 16.016], [8.555, 5.553, 17.284], [2.66, 8.766, 23.612], [7.915, 7.619, 23.191], [7.915, 1.114, 21.602], [4.414, 1.114, 21.6], [2.665, 4.952, 22.09], [6.166, 8.767, 23.619], [9.666, 6.325, 23.56], [8.674, 0.667, 14.946], [6.15, 5.188, 19.979], [7.758, 3.638, 18.799], [8.61, 1.986, 19.29], [2.059, 8.885, 16.767], [8.027, 5.762, 19.258], [9.307, 7.479, 19.426], [7.919, 3.84, 21.795], [4.415, 6.365, 21.604], [0.918, 6.357, 21.607], [1.515, 2.56, 16.704], [0.917, 3.831, 21.797], [4.415, 7.616, 23.191], [6.162, 1.076, 23.556], [2.664, 10.201, 22.081], [6.568, 6.865, 15.412], [0.915, 9.081, 21.788], [2.668, 6.324, 23.561], [6.167, 4.956, 22.085], [2.445, 5.354, 19.932], [4.374, 5.285, 19.121], [1.427, 10.797, 17.59], [6.165, 10.204, 22.087], [9.669, 4.954, 22.088], [8.024, 9.067, 18.965], [3.892, 9.806, 17.621], [9.836, 5.039, 19.986], [0.891, 10.586, 19.452], [9.524, 10.17, 19.966], [2.663, 3.513, 23.618], [0.762, 5.617, 17.828], [4.416, 3.839, 21.8], [6.944, 7.444, 18.401], [3.655, 3.447, 18.471], [4.312, 9.126, 19.473], [10.518, 4.472, 14.85], [9.664, 1.073, 23.555], [4.416, 9.087, 21.802], [0.915, 1.107, 21.603], [3.025, 4.508, 15.229], [3.703, 7.747, 15.902], [7.914, 6.366, 21.607], [4.168, 7.328, 18.756], [7.433, 0.681, 16.652], [9.666, 3.515, 23.615], [6.163, 6.325, 23.559], [5.993, 2.039, 16.64], [7.916, 2.37, 23.184], [0.663, 6.679, 19.51], [7.914, 9.088, 21.8], [2.664, 1.071, 23.553], [4.414, 2.366, 23.186], [10.087, 5.949, 16.038], [10.628, 1.983, 19.368], [1.301, 8.422, 18.626], [3.795, 1.65, 17.014], [6.836, 4.123, 16.678], [9.107, 1.817, 17.24], [7.724, 3.899, 14.66], [2.512, 0.571, 12.748], [7.364, 0.613, 18.663], [2.819, 6.242, 15.405], [8.804, 9.476, 17.167], [6.366, 9.453, 16.294], [9.143, 2.793, 13.501], [8.036, 8.781, 14.875], [1.552, 3.44, 15.076], [9.107, 6.936, 14.681], [7.237, 5.785, 13.616], [0.934, 9.759, 15.413], [1.265, 7.135, 15.834], [5.177, 5.508, 17.29], [2.751, 10.257, 20.048], [1.395, 3.673, 18.715], [8.868, 4.368, 11.798]]}, "run_times": ["melt and quench of 2 cells with the learned potential PET-MAD, 64 runs (164 atoms): 2,820 to 4,438 s each on 4 vCPUs (AMD EPYC, Intel Xeon).", "r²SCAN relaxation in VASP, 128 runs (164 atoms): 998 to 4,667 s each on 16 vCPUs (AMD EPYC, Intel Xeon).", "HSE06 single point in VASP, 4 runs (164 atoms): 1,735 to 1,908 s each on 16 vCPUs (AMD EPYC, Intel Xeon)."]}